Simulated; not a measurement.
{"formula": "Zr5In2C3", "space_group": "R-3m", "property": "orbital make-up of the electronic states", "method": {"name": "r²SCAN, with Löwdin's projections of the states", "program": "our DFT code", "known_error": "In our tests on 61 crystals, our DFT code and VASP agreed within 0.05 eV on a centre and 1 point on a share nine times in ten, but another choice of orbitals often changes a share by 10 to 60% of itself, and typically moves a centre by 0.1 eV, or by 0.3 for an early metal's d and 0.7 for a metal's p."}, "notes": ["Our DFT code projects the states on free atoms' orbitals, made orthogonal by Löwdin's method, and our own script averages over energy, so counts and shares are approximate.", "A shell's centre is the mean energy of the middle 80% of its filled states, over all its element's atoms, and its marks are the means around their 10% and 90% points. Its count includes its share of the bonds, so a formally empty shell has one too.", "Energies are from the Fermi level, and states are counted down to −17 eV. A shell may have gaps between its marks, so its centre is a mean and needn't be a level. Weight in a distant band can pull a mark far out, and the centre too.", "Densities of states are of both spins, and are converged to about 5%, except beside narrow peaks and in dips. Those at the Fermi level are averaged over about 0.1 eV, so beside a steep edge they take in its tail.", "The rest of the states lies in shells that aren't named, such as most elements' outer s, or in no orbital, as between the atoms. Most metals' empty p shells aren't projected on, so their neighbours' counts and shares take in part of that weight.", "These states are calculated without spin–orbit coupling, which would split In 5p."], "structure": {"cell": {"a": 3.364, "c": 53.093}, "sites": [["Zr", "3a", 0, 0, 0], ["Zr", "6c", 0, 0, 0.1901], ["Zr", "6c", 0, 0, 0.2849], ["In", "6c", 0, 0, 0.096], ["C", "3b", 0, 0, 0.5], ["C", "6c", 0, 0, 0.36]], "relaxed_in": "r²SCAN", "starting_structure": "a calculated one, made by putting other elements into a structure from the Materials Project or the Crystallography Open Database and relaxing it with the learned potential PET-OMat"}, "values": {"filled_shells": {"Zr 4d": {"electrons_per_atom": 2.8, "centre_eV": null, "lower_mark_eV": null, "upper_mark_eV": -0.6}, "In 5s": {"electrons_per_atom": 1.2, "centre_eV": -5.15, "lower_mark_eV": -7.6, "upper_mark_eV": -2.1}, "In 5p": {"electrons_per_atom": 2.2, "centre_eV": -2.14, "lower_mark_eV": null, "upper_mark_eV": -0.6}, "C 2p": {"electrons_per_atom": 3.3, "centre_eV": -3.06, "lower_mark_eV": -4.4, "upper_mark_eV": -2.0}}, "states_at_the_fermi_level_per_eV_per_atom": 0.24, "mean_states_per_eV_per_atom_in_ranges_from_the_fermi_level": {"−1.5 to 0 eV": 0.56, "−0.3 to 0 eV": 0.32, "0 to 0.3 eV": 0.22, "0 to 1.5 eV": 0.33}, "shares_at_the_fermi_level_percent": {"Zr 4d": 76, "In 5p": 12, "C 2p": 5, "In 5s": 3, "the rest": 4}, "states_at_the_fermi_level_per_eV_per_atom_of_its_element": {"Zr 4d": 0.37, "In 5s": 0.033, "In 5p": 0.15, "C 2p": 0.04}}, "ground_state": {"method": "r²SCAN", "program": "our DFT code", "energy_above_hull_meV_per_atom": 0, "magnetic_order": "none"}, "notes_on_the_results": {"notes": ["Part of Zr 4d lies far down, among the s bands, which pull its lower mark down to −7.5 eV, and can pull its centre too, which comes out at −2.54 eV, so neither is given as a value.", "Part of In 5p lies far down, among the s bands, which pull its lower mark down to −6.1 eV, so that isn't given as a value.", "Within 1.5 eV of the Fermi level the density of states, per eV and atom and averaged over about 0.1 eV, is highest (0.82) at −1.00 eV. It stays above half of that from −1.58 to −0.53 eV, which reaches beyond those 1.5 eV. Within 1.5 eV of the Fermi level it is lowest (0.22) at +0.15 eV."]}, "run_times": {"this_property": ["Our DFT code, r²SCAN single point with density of states (10 atoms, 12×12×12 k-mesh, 23×23×23 k-mesh for the density of states): 70 s on 16 vCPUs (AMD EPYC)."]}}